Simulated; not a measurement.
{"material": "amorphous SiO₂/largely crystalline HfO₂ with an oxide layer of 75% Rb and 25% Nb", "family": "dipole layers between amorphous silica and largely crystalline hafnia", "design": {"dopant": "Nb", "codopant": "Rb", "share": 75}, "added_cations_1e14_per_cm2": {"Nb": 1.81, "Rb": 5.44}, "method": "Learned potentials made this structure. NEP89 quenched the two films, and PET-MAD relaxed them, and then, with every mass set to 25 u, melted the middle of the stack at 5000 K, held it at 3200 K for 4.5 ps, cooled it to 1400 K in 9 ps and then to 100 K, and relaxed it. r²SCAN at 500 eV (PAW, Γ point, dipole correction) then relaxed it for up to 12 steps, towards 0.12 eV/Å. Atoms tagged 0 stayed where the potentials put them, and those tagged 2 moved as one body. The undoped stacks' and crystalline oxides' values were calculated beforehand in the DFT code, with the same PAW files. A threshold shift is the vacuum step of a blank, which is the same stack with a layer of HfO₂, less this stack's.", "check_against_measurements": "This method missed its check: for six elements, differences between mean shifts were 0.32 V off, where 0.25 was allowed and predicting no change gives 0.44. That supports a large change's direction, and not its size. The other quantities are unchecked. No measured shift was compared for Nb. No measured shift was compared for Rb.", "limits": "There is no silicon channel, gate metal or fixed charge, and the layer was put at the interface by hand. The potentials have no explicit long-range electrostatics. PET-MAD's energies favour large dipoles more than r²SCAN's do, so it probably exaggerates differences between layers. The slab's free faces can set its gap. The melt's height is fixed by an assumed volume for each oxide, which the added thickness mostly repeats.", "note": "This is one small glass. Its step scatters from glass to glass by 0.6 to 1.2 V, depending on the layer, so only the mean of many is a prediction. A state's shares are as the DFT code divides it among the atoms, and another division would give other shares.", "zero_of_the_shifts": "The blank only adds HfO₂ to HfO₂, which should shift nothing, yet its vacuum step lies 0.26 ± 0.05 V from that of the stack with no layer, for an unknown cause. So the zero of these shifts is unsure by about that much, and those from the blank were mostly more negative than the measured ones.", "threshold_shift_of_all_cells_V": {"mean": -1.664, "standard_error": 0.115, "cells": 126, "mean_from_the_stack_with_no_layer": -1.396}, "r2SCAN": {"vacuum_step_hafnia_less_silica_eV": 1.459, "slab_gap_eV": 2.679, "highest_filled_state_shares": {"O": 0.95, "Si": 0.0, "Hf": 0.05, "Rb": 0.0, "Nb": 0.0}, "lowest_empty_state_shares": {"O": 0.65, "Si": 0.32, "Hf": 0.0, "Rb": 0.02, "Nb": 0.0}, "threshold_shift_V": -3.067, "largest_force_left_eV_per_angstrom": 0.366, "dopants": {"Nb": {"effective_coordination_number": 3.71, "oxygen_bond_angstrom": 1.872, "share_of_its_oxygens_on_Si": 0.44, "share_of_its_oxygens_on_Hf": 0.22}, "Rb": {"effective_coordination_number": 6.7, "oxygen_bond_angstrom": 3.034, "share_of_its_oxygens_on_Si": 0.59, "share_of_its_oxygens_on_Hf": 0.38}}, "Si_O_Si_bridges": 44, "oxygens_on_one_Si": 8, "O_O_bonds": 0}, "structure_from_the_learned_potentials": {"cell_angstrom": [10.5, 10.5, 29.0], "elements": "O O O Si O Si O Si O O O Si Si O Si O Si O O Si O O O Si Si O O O Si Si O Si O Si O Si O Si O Si O O Si O Si O O O O Si O O O O O O O O O O Si O Si O Si O O O O O Si O Hf Hf O Hf O O O O O O Hf O Hf Hf O Hf O Hf O O O O O Hf Hf Hf O O Hf O Hf O O O O Hf Hf O O O Hf O O O Hf O O Hf O O O Hf O O O O O O Hf O Hf O O O Hf O O Hf O O Hf O Rb O O Nb O O O Rb O O Rb Rb Rb O Rb Nb", "tags": "1110100110100011111010010000001110010101011001001011010100111100100011102221121221221211112211121112121211212121221211222122212121112122121212211111111111111111", "positions_angstrom": [[2.517, 5.792, 9.742], [4.151, 5.078, 11.675], [4.601, 0.204, 9.655], [3.048, 6.274, 8.297], [5.824, 6.428, 10.211], [3.704, 4.766, 5.832], [3.866, 1.414, 7.342], [3.474, 8.697, 12.538], [0.42, 0.836, 16.385], [5.513, 8.206, 5.217], [9.469, 4.646, 12.012], [8.765, 9.824, 6.15], [5.03, 0.634, 8.159], [2.208, 0.648, 5.393], [3.902, 5.2, 16.58], [4.794, 8.978, 11.632], [5.679, 7.401, 8.876], [6.618, 0.291, 11.324], [8.234, 1.621, 9.713], [8.962, 6.721, 6.341], [5.608, 6.732, 13.101], [8.94, 5.704, 7.62], [10.147, 10.12, 5.305], [4.946, 7.199, 14.606], [7.987, 1.631, 8.136], [7.657, 6.452, 5.37], [0.04, 3.918, 8.778], [5.44, 9.821, 7.267], [5.764, 9.775, 5.66], [8.961, 4.293, 8.417], [2.524, 9.972, 12.461], [5.629, 9.788, 10.554], [10.355, 1.326, 8.721], [3.611, 1.467, 5.742], [2.461, 5.691, 5.229], [5.607, 5.842, 11.75], [8.666, 0.412, 7.339], [8.044, 1.082, 11.196], [1.766, 6.825, 7.475], [1.078, 0.222, 8.821], [6.324, 6.992, 7.414], [8.14, 4.404, 9.811], [2.748, 5.851, 11.342], [6.371, 1.542, 8.209], [6.106, 6.777, 5.809], [7.949, 2.519, 11.96], [8.414, 3.063, 7.487], [5.112, 5.533, 5.406], [0.977, 9.813, 10.128], [1.471, 6.856, 5.866], [6.358, 8.758, 9.515], [0.401, 0.672, 13.69], [4.819, 0.511, 5.065], [3.918, 6.02, 15.11], [8.879, 8.308, 6.746], [5.255, 4.314, 16.629], [3.632, 4.993, 7.452], [3.628, 3.132, 5.419], [2.795, 7.352, 11.9], [9.199, 0.087, 11.598], [0.415, 3.896, 12.226], [6.785, 4.774, 11.996], [1.202, 9.896, 5.812], [1.726, 8.403, 5.332], [8.087, 4.038, 11.414], [1.096, 9.805, 7.416], [4.09, 7.516, 8.495], [7.354, 10.024, 5.333], [2.061, 1.632, 9.19], [0.645, 2.786, 11.03], [0.677, 2.548, 9.413], [10.402, 6.494, 5.599], [4.16, 9.4, 23.501], [9.417, 9.395, 23.513], [5.307, 0.647, 23.935], [3.098, 9.374, 19.775], [4.273, 4.252, 19.767], [0.381, 2.395, 22.116], [4.582, 2.191, 18.281], [5.632, 5.899, 22.116], [5.303, 4.15, 23.93], [2.532, 4.41, 16.764], [4.156, 5.896, 23.5], [8.163, 2.395, 21.93], [5.72, 0.584, 18.794], [1.498, 0.647, 22.398], [7.091, 4.119, 20.26], [0.306, 7.724, 18.722], [4.485, 9.492, 18.182], [8.33, 5.986, 19.665], [0.384, 9.396, 22.118], [8.158, 5.898, 21.929], [1.737, 0.617, 20.239], [9.493, 0.651, 20.068], [1.805, 4.084, 20.181], [1.493, 7.646, 22.394], [5.824, 3.905, 18.543], [3.144, 2.378, 19.787], [4.055, 6.318, 17.811], [2.867, 0.652, 23.874], [0.431, 0.605, 18.55], [0.06, 7.641, 23.928], [2.967, 5.917, 19.718], [5.302, 7.647, 23.932], [5.969, 7.624, 15.731], [6.7, 5.855, 18.364], [8.121, 0.647, 23.892], [5.668, 7.698, 18.459], [4.157, 2.396, 23.503], [6.964, 9.424, 18.253], [2.906, 5.893, 21.912], [1.716, 9.336, 18.28], [1.494, 4.145, 22.396], [2.912, 9.408, 21.913], [4.262, 0.586, 20.186], [5.638, 9.4, 22.121], [8.545, 2.522, 19.789], [6.947, 7.705, 20.176], [2.863, 4.148, 23.869], [9.415, 2.392, 23.513], [0.378, 5.894, 22.113], [9.876, 2.332, 18.292], [8.118, 7.647, 23.886], [6.748, 4.147, 22.412], [0.06, 4.144, 23.931], [7.097, 2.289, 18.366], [2.91, 2.394, 21.912], [1.865, 2.232, 18.263], [2.864, 7.649, 23.864], [6.983, 0.567, 20.335], [8.347, 9.422, 19.811], [1.368, 5.975, 18.435], [9.412, 5.893, 23.512], [9.52, 7.698, 20.246], [8.117, 4.146, 23.886], [8.167, 9.404, 21.93], [0.735, 3.957, 18.118], [0.064, 0.644, 23.933], [1.763, 7.671, 20.293], [6.752, 0.648, 22.416], [9.691, 9.423, 18.229], [5.637, 2.397, 22.122], [6.747, 7.648, 22.413], [9.576, 4.361, 19.562], [1.065, 6.054, 14.929], [8.588, 1.935, 15.01], [9.317, 6.575, 17.957], [0.492, 10.049, 12.273], [0.072, 8.424, 12.804], [4.271, 7.601, 19.928], [0.63, 3.297, 13.654], [8.292, 9.579, 15.782], [10.434, 3.808, 16.224], [3.933, 8.422, 14.069], [3.108, 0.241, 16.014], [3.562, 2.049, 11.728], [9.783, 7.539, 10.033], [1.524, 5.077, 12.019], [7.837, 5.096, 15.828], [10.311, 2.161, 15.217]]}, "structure_after_r2SCAN": {"cell_angstrom": [10.5, 10.5, 29.0], "elements": "O O O Si O Si O Si O O O Si Si O Si O Si O O Si O O O Si Si O O O Si Si O Si O Si O Si O Si O Si O O Si O Si O O O O Si O O O O O O O O O O Si O Si O Si O O O O O Si O Hf Hf O Hf O O O O O O Hf O Hf Hf O Hf O Hf O O O O O Hf Hf Hf O O Hf O Hf O O O O Hf Hf O O O Hf O O O Hf O O Hf O O O Hf O O O O O O Hf O Hf O O O Hf O O Hf O O Hf O Rb O O Nb O O O Rb O O Rb Rb Rb O Rb Nb", "tags": "1110100110100011111010010000001110010101011001001011010100111100100011102221121221221211112211121112121211212121221211222122212121112122121212211111111111111111", "positions_angstrom": [[2.521, 5.772, 9.732], [4.216, 5.126, 11.648], [4.592, 0.193, 9.632], [3.048, 6.274, 8.297], [5.905, 6.36, 10.105], [3.704, 4.766, 5.832], [3.866, 1.414, 7.342], [3.482, 8.656, 12.494], [0.54, 0.41, 15.972], [5.513, 8.206, 5.217], [9.511, 4.609, 12.015], [8.765, 9.824, 6.15], [5.03, 0.634, 8.159], [2.208, 0.648, 5.393], [4.093, 4.861, 16.038], [4.759, 8.93, 11.55], [5.687, 7.415, 8.865], [6.626, 0.264, 11.327], [8.205, 1.646, 9.709], [8.962, 6.721, 6.341], [5.855, 6.8, 12.899], [8.94, 5.704, 7.62], [10.147, 10.12, 5.305], [5.082, 7.063, 14.37], [7.987, 1.631, 8.136], [7.657, 6.452, 5.37], [0.04, 3.918, 8.778], [5.44, 9.821, 7.267], [5.764, 9.775, 5.66], [8.961, 4.293, 8.417], [2.533, 9.923, 12.555], [5.611, 9.803, 10.545], [10.325, 1.29, 8.763], [3.611, 1.467, 5.742], [2.461, 5.691, 5.229], [5.705, 5.801, 11.641], [8.666, 0.412, 7.339], [8.068, 1.021, 11.169], [1.766, 6.825, 7.475], [1.092, 0.228, 8.817], [6.324, 6.992, 7.414], [8.172, 4.395, 9.817], [2.778, 5.816, 11.332], [6.371, 1.542, 8.209], [6.106, 6.777, 5.809], [8.056, 2.45, 11.969], [8.414, 3.063, 7.487], [5.112, 5.533, 5.406], [1.06, 9.786, 10.099], [1.471, 6.856, 5.866], [6.353, 8.764, 9.506], [0.282, 0.714, 13.5], [4.819, 0.511, 5.065], [4.128, 5.777, 14.636], [8.879, 8.308, 6.746], [5.444, 3.953, 16.026], [3.632, 4.993, 7.452], [3.628, 3.132, 5.419], [2.748, 7.325, 11.878], [9.201, -0.037, 11.44], [0.45, 3.823, 12.229], [6.81, 4.672, 11.943], [1.202, 9.896, 5.812], [1.726, 8.403, 5.332], [8.146, 3.963, 11.405], [1.096, 9.805, 7.416], [4.09, 7.516, 8.495], [7.354, 10.024, 5.333], [2.045, 1.648, 9.081], [0.626, 2.747, 11.003], [0.672, 2.533, 9.402], [10.402, 6.494, 5.599], [4.298, 9.04, 22.997], [9.554, 9.035, 23.009], [5.444, 0.286, 23.431], [3.248, 9.014, 19.287], [4.396, 3.874, 19.256], [0.518, 2.034, 21.612], [4.632, 1.83, 17.735], [5.77, 5.538, 21.612], [5.44, 3.789, 23.426], [2.766, 4.022, 15.995], [4.294, 5.536, 22.996], [8.3, 2.035, 21.426], [5.824, 0.241, 18.291], [1.636, 0.286, 21.894], [7.184, 3.744, 19.725], [0.447, 7.348, 18.296], [4.607, 9.137, 17.689], [8.424, 5.604, 19.21], [0.521, 9.036, 21.614], [8.296, 5.538, 21.425], [1.902, 0.256, 19.716], [9.638, 0.296, 19.559], [1.943, 3.772, 19.721], [1.63, 7.285, 21.89], [5.917, 3.562, 17.998], [3.243, 2.022, 19.287], [4.229, 5.885, 17.323], [3.004, 0.291, 23.369], [0.554, 0.229, 18.072], [0.198, 7.281, 23.424], [3.153, 5.565, 19.244], [5.44, 7.287, 23.427], [6.062, 7.399, 15.562], [6.853, 5.488, 17.847], [8.258, 0.287, 23.387], [5.833, 7.36, 17.913], [4.295, 2.036, 22.999], [7.101, 9.1, 17.768], [3.043, 5.533, 21.407], [1.851, 8.97, 17.794], [1.632, 3.784, 21.892], [3.049, 9.047, 21.409], [4.41, 0.244, 19.688], [5.776, 9.039, 21.617], [8.578, 2.084, 19.277], [7.102, 7.332, 19.645], [3.001, 3.788, 23.365], [9.552, 2.032, 23.008], [0.515, 5.534, 21.608], [9.846, 1.91, 17.644], [8.255, 7.287, 23.382], [6.886, 3.787, 21.908], [0.197, 3.783, 23.426], [7.141, 1.932, 17.835], [3.048, 2.034, 21.408], [1.857, 1.98, 17.828], [3.001, 7.288, 23.359], [7.14, 0.258, 19.808], [8.472, 9.054, 19.321], [1.588, 5.615, 17.908], [9.55, 5.533, 23.008], [9.648, 7.323, 19.781], [8.254, 3.786, 23.382], [8.304, 9.044, 21.426], [0.708, 3.696, 17.88], [0.202, 0.284, 23.429], [1.909, 7.307, 19.794], [6.89, 0.288, 21.911], [9.827, 9.007, 17.761], [5.774, 2.037, 21.618], [6.885, 7.288, 21.909], [9.678, 3.897, 19.224], [1.141, 5.993, 14.893], [8.591, 1.74, 14.91], [9.522, 6.098, 17.548], [0.522, 10.022, 12.207], [0.06, 8.419, 12.804], [4.415, 7.242, 19.406], [0.653, 3.22, 13.648], [8.525, 9.298, 15.289], [10.412, 3.756, 16.029], [4.045, 8.299, 13.978], [3.2, -0.093, 15.706], [3.514, 2.721, 13.538], [9.831, 7.454, 10.18], [1.593, 4.988, 12.011], [7.977, 4.895, 15.301], [10.281, 1.983, 15.247]]}, "run_times": ["melt and quench of 2 cells with the learned potential PET-MAD, 64 runs (160 atoms): 2,134 to 6,205 s each on 4 vCPUs (AMD EPYC, Intel Xeon).", "r²SCAN relaxation, 126 runs (160 atoms): 122 to 906 s each on 16 vCPUs (AMD EPYC, Intel Xeon).", "HSE06 single point, 4 runs (160 atoms): 405 to 897 s each on 16 vCPUs (AMD EPYC, Intel Xeon)."]}